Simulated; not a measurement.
{"formula": "Pr2Co5B2", "space_group": "Cmcm", "property": "magnetic ground state among collinear orders", "method": {"name": "r²SCAN", "program": "our DFT code", "known_error": "On metals of V to Ni other than oxides and halides in our tests, it told rightly whether a magnet has a net moment or is an antiferromagnet in 82 of 96, made strong magnets' net moments 14% too large on average, and gave moments to 13 of 22 that have no magnetic order. Its competing phases and elements may have used any of our builds. Put on one zero, their energies agreed within 0.13 meV per atom in nine of ten, but about one magnetic run in fifty ended in another state."}, "notes": ["The moments are spins alone, and a site's is that within a sphere whose radius is about 0.4 of its atom's shortest bond.", "A label such as Pr2 counts that element's sites, in the structure's order.", "Pr is calculated as trivalent, with its 4f electrons held in the core, so their moment and levels are left out. Its PAW file is pslibrary's, regenerated with an added f projector that was set by agreement with VASP.", "r²SCAN puts the magnetic metals Cr, Fe and Co too low in energy beside many of their compounds, so one that has been made can seem unstable, most of all where that element is among its competing phases.", "Plain r²SCAN's moments in the antiferromagnetic metals that we tested were about right where the measured ones are large, but 1 to 2 μB too high where those are about 2 μB or less. Plain r²SCAN also gives moments, small or large, to many metals that have no magnetic order."], "caution": "Some of these results are doubtful; see the notes after them.", "structure": {"cell": {"a": 5.185, "b": 9.086, "c": 20.014}, "sites": [["Pr", "8f", 0, 0.313, 0.1757], ["Pr", "8f", 0, 0.3319, 0.0219], ["Co", "4a", 0, 0, 0], ["Co", "4c", 0, 0.8148, 0.25], ["Co", "8f", 0, 0.18, 0.6113], ["Co", "8g", 0.249, 0.5657, 0.25], ["Co", "16h", 0.2452, 0.0645, 0.1068], ["B", "8f", 0, 0.0171, 0.679], ["B", "8f", 0, 0.352, 0.6761]], "relaxed_in": "r²SCAN", "starting_structure": "a calculated one from the Materials Project"}, "values": {"magnetic_order_without_4f_moments": "antiferromagnetic", "kind_of_order_is_decided_in_this_method": false, "net_moment_without_4f_moments_μB_per_formula_unit": 0.0, "site_moments_without_4f_moments_μB": {"Pr2": [0.07, -0.07], "Co1": [1.66, -1.66], "Co2": [0.33, -0.33], "Co4": [0.22, -0.22], "Co3": [0.91, -0.91], "Co5": [1.09, -1.09], "B2": [0.04, -0.04]}, "list_of_orders": [{"order": "spins opposed in 2/3 of the Co–Co pairs at 2.56 Å, 4/9 at 2.59 Å, 2/3 at 2.62 Å, 2/3 at 4.52 Å and 1/3 at 4.54 Å", "energy_meV_per_magnetic_atom": -16.3}, {"order": "spins opposed in 2/3 of the Co–Co pairs at 2.56 Å, 3/7 at 2.59 Å, all at 2.62 Å, 7/10 at 4.52 Å and 1/3 at 4.54 Å (0.4 to 1.6 μB on only 9/10 of the Co)", "energy_meV_per_magnetic_atom": -13.9}, {"order": "spins opposed in 2/3 of the Co–Co pairs at 2.56 Å, 1/3 at 2.59 Å, 2/3 at 4.52 Å and 1/3 at 4.54 Å (0.8 to 1.5 μB on only 7/10 of the Co)", "energy_meV_per_magnetic_atom": -8.8}, {"order": "spins opposed in 2/3 of the Co–Co pairs at 2.56 Å, 3/7 at 2.59 Å, all at 2.62 Å, 65% at 4.52 Å and 1/3 at 4.54 Å (0.4 to 1.6 μB on only 9/10 of the Co)", "energy_meV_per_magnetic_atom": -7.8}, {"order": "parallel spins (0.8 to 1.7 μB on only 7/10 of the Co)", "energy_meV_per_magnetic_atom": 0}]}, "ground_state": {"method": "r²SCAN", "program": "our DFT code", "energy_above_hull_meV_per_atom": 115}, "notes_on_the_results": {"notes": ["By their coarse meshes of k-points, the list's energies can be several meV off.", "The crystal's relaxation began in space group P6_3/mmc with 36 atoms in the primitive cell, and didn't keep that symmetry.", "The magnetic order is undecided, since the lowest states are too close to rank with confidence. One of them has a net moment of 1.6 μB per formula unit, and the values are for another. Spins are parallel out to 2.54 Å, and opposed in all of the Co3–Co5 pairs at 2.56 Å and in none of the Co5–Co5 pairs at 2.64 Å. That leaves out the Co atoms with smaller moments.", "This is the lowest state found from 54 collinear starts. The list's distances and energies, per magnetic atom, are from rougher runs with fewer k-points, on the structure to which parallel spins first relaxed. The order that ends lowest has 2/3 at 2.56 Å, 2/9 at 2.59 Å, 2/3 at 2.62 Å, 2/3 at 4.52 Å and 1/3 at 4.54 Å opposed. With the two compared states relaxed and with the full k-points, this state lies 27 meV per magnetic atom below parallel spins. The order that is lowest in the list ends 1.2 meV per magnetic atom above this one. The list leaves out further states, from −5.8 up. The atoms that count as magnetic here are 7/10 of the Co.", "Parallel spins gain 9.6 meV per magnetic atom by a distortion that changes the crystal's symmetry, to which an opposed order led, and the comparison allows for that."]}}